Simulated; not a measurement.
{"material": "amorphous SiO₂/largely crystalline HfO₂ with an oxide layer of 75% Be and 25% Sc", "family": "dipole layers between amorphous silica and largely crystalline hafnia", "design": {"dopant": "Sc", "codopant": "Be", "share": 75}, "added_cations_1e14_per_cm2": {"Be": 5.44, "Sc": 1.81}, "method": "Learned potentials made this structure. NEP89 quenched the two films, and PET-MAD relaxed them, and then, with every mass set to 25 u, melted the middle of the stack at 5000 K, held it at 3200 K for 4.5 ps, cooled it to 1400 K in 9 ps and then to 100 K, and relaxed it. r²SCAN at 500 eV (PAW, Γ point, dipole correction) then relaxed it for up to 12 steps, towards 0.12 eV/Å. Atoms tagged 0 stayed where the potentials put them, and those tagged 2 moved as one body. The undoped stacks' and crystalline oxides' values were calculated beforehand in the DFT code, with the same PAW files. A threshold shift is the vacuum step of a blank, which is the same stack with a layer of HfO₂, less this stack's.", "check_against_measurements": "This method missed its check: for six elements, differences between mean shifts were 0.32 V off, where 0.25 was allowed and predicting no change gives 0.44. That supports a large change's direction, and not its size. The other quantities are unchecked. No measured shift was compared for Be. Measured with Sc alone, in other stacks: −0.05 V for a whole film of its oxide, with fixed charge taken out (Adachi et al., ECS Transactions 11(4), 157, 2007).", "limits": "There is no silicon channel, gate metal or fixed charge, and the layer was put at the interface by hand. The potentials have no explicit long-range electrostatics. PET-MAD's energies favour large dipoles more than r²SCAN's do, so it probably exaggerates differences between layers. The slab's free faces can set its gap. The melt's height is fixed by an assumed volume for each oxide, which the added thickness mostly repeats.", "note": "This is one small glass. Its step scatters from glass to glass by 0.6 to 1.2 V, depending on the layer, so only the mean of many is a prediction. A state's shares are as the DFT code divides it among the atoms, and another division would give other shares.", "zero_of_the_shifts": "The blank only adds HfO₂ to HfO₂, which should shift nothing, yet its vacuum step lies 0.26 ± 0.05 V from that of the stack with no layer, for an unknown cause. So the zero of these shifts is unsure by about that much, and those from the blank were mostly more negative than the measured ones.", "threshold_shift_of_all_cells_V": {"mean": 0.051, "standard_error": 0.065, "cells": 128, "mean_from_the_stack_with_no_layer": 0.316}, "r2SCAN": {"vacuum_step_hafnia_less_silica_eV": -1.022, "slab_gap_eV": 4.151, "highest_filled_state_shares": {"O": 0.95, "Si": 0.03, "Hf": 0.0, "Be": 0.02, "Sc": 0.0}, "lowest_empty_state_shares": {"O": 0.32, "Si": 0.0, "Hf": 0.32, "Be": 0.0, "Sc": 0.35}, "threshold_shift_V": 0.248, "largest_force_left_eV_per_angstrom": 0.071, "dopants": {"Be": {"effective_coordination_number": 3.09, "oxygen_bond_angstrom": 1.567, "share_of_its_oxygens_on_Si": 0.39, "share_of_its_oxygens_on_Hf": 0.72}, "Sc": {"effective_coordination_number": 5.11, "oxygen_bond_angstrom": 2.103, "share_of_its_oxygens_on_Si": 0.4, "share_of_its_oxygens_on_Hf": 0.7}}, "Si_O_Si_bridges": 42, "oxygens_on_one_Si": 12, "O_O_bonds": 0}, "structure_from_the_learned_potentials": {"cell_angstrom": [10.5, 10.5, 28.0], "elements": "O O O O O O Si O O O O Si O Si O O O O O O Si Si O O O Si O O Si Si O O Si O O O Si Si O O O Si O Si O Si O O O O O Si Si Si O O Si Si O Si O Si O Si O O O Si O O O Si O O O Hf O O O Hf Hf Hf O O O Hf Hf O O O O O O O O O O O Hf O O Hf O Hf O Hf O O Hf Hf O O Hf O O Hf Hf Hf O O O O O Hf Hf Hf O O O O O O Hf O O O Hf Hf O O Hf Hf O O Be Sc O O O Be Be O Be Sc O Be O Be O O O", "tags": "10001101011011010100010001101011110100110100101110011000110110110010001012112222121121221212222111111221211221212112211222212111121221121112221211111111111111111", "positions_angstrom": [[8.864, 7.455, 12.292], [0.661, 9.747, 8.262], [6.392, 0.08, 5.997], [7.056, 6.276, 7.887], [5.93, 1.438, 13.097], [6.56, 4.765, 10.048], [3.548, 4.322, 8.509], [2.201, 3.288, 11.467], [1.014, 5.761, 5.639], [1.222, 10.039, 10.997], [4.27, 10.284, 14.742], [2.032, 4.522, 5.938], [6.456, 6.44, 12.24], [7.105, 9.803, 9.947], [0.21, 8.219, 6.144], [8.584, 2.309, 9.549], [8.786, 9.761, 6.987], [3.591, 5.048, 9.935], [6.623, 9.384, 8.411], [3.448, 2.837, 9.156], [7.683, 5.137, 8.818], [3.472, 0.722, 13.648], [4.848, 4.446, 7.539], [6.923, 8.059, 6.062], [3.56, 4.6, 5.286], [10.386, 5.787, 9.556], [4.553, 4.792, 12.177], [0.083, 6.417, 8.05], [1.462, 0.07, 9.473], [8.781, 2.547, 8.011], [8.561, 10.392, 10.326], [0.218, 5.929, 13.382], [0.88, 9.894, 12.593], [2.015, 10.421, 13.688], [0.452, 0.403, 5.884], [10.16, 2.259, 11.534], [10.4, 6.648, 6.44], [6.131, 1.59, 6.564], [0.472, 4.266, 9.771], [6.825, 8.891, 13.248], [1.228, 3.154, 5.489], [1.234, 5.759, 14.643], [7.602, 1.926, 7.124], [0.953, 1.858, 6.45], [0.464, 6.691, 10.784], [5.069, 4.354, 5.933], [8.801, 5.782, 9.808], [6.952, 8.371, 10.672], [4.863, 2.693, 11.061], [2.431, 1.623, 7.059], [10.278, 2.245, 7.504], [0.84, 2.917, 10.59], [5.243, 1.238, 11.644], [3.51, 1.493, 8.252], [5.62, 2.829, 5.612], [5.017, 1.381, 7.718], [7.29, 7.828, 12.147], [6.276, 4.952, 11.668], [8.871, 6.285, 5.954], [3.697, 3.83, 11.077], [1.061, 1.652, 9.588], [7.275, 6.494, 6.295], [7.055, 3.936, 12.634], [10.415, 7.078, 12.277], [2.263, 4.556, 7.55], [8.531, 4.134, 7.879], [6.008, 0.378, 10.535], [10.399, 9.663, 6.816], [6.222, 5.468, 5.54], [3.064, 0.186, 9.061], [0.777, 8.322, 12.85], [7.186, 9.444, 6.876], [9.529, 1.804, 16.843], [4.124, 10.145, 22.702], [9.664, 4.667, 17.767], [7.52, 8.474, 17.316], [9.36, 2.499, 20.7], [7.62, 7.705, 22.656], [7.626, 10.148, 22.704], [5.871, 3.746, 22.284], [5.974, 2.671, 18.343], [7.623, 1.088, 21.179], [7.67, 3.683, 18.621], [5.74, 2.218, 16.324], [4.122, 2.452, 22.651], [6.763, 3.122, 14.424], [4.126, 6.333, 21.178], [9.373, 10.469, 20.89], [0.587, 4.462, 15.469], [4.121, 4.896, 22.71], [0.905, 6.684, 18.652], [2.366, 2.492, 20.699], [0.626, 4.892, 22.714], [9.368, 7.746, 20.699], [5.875, 10.47, 20.887], [7.315, 6.657, 18.942], [2.738, 5.6, 14.103], [1.903, 9.558, 17.972], [2.28, 1.428, 18.45], [8.183, 4.142, 15.497], [2.565, 1.255, 16.5], [5.876, 8.998, 22.276], [5.869, 2.496, 20.696], [0.17, 8.149, 17.373], [7.621, 4.897, 22.714], [9.535, 2.745, 18.558], [7.953, 1.127, 19.056], [0.616, 2.45, 22.655], [9.37, 3.747, 22.289], [3.651, 8.832, 18.691], [5.875, 5.217, 20.894], [7.803, 9.736, 15.848], [7.623, 6.336, 21.184], [4.385, 6.766, 18.94], [3.648, 8.147, 16.78], [2.377, 8.994, 22.277], [0.627, 6.33, 21.182], [7.763, 5.352, 17.323], [6.418, 6.842, 16.427], [2.382, 7.742, 20.692], [7.616, 2.454, 22.657], [4.13, 7.703, 22.65], [9.374, 5.22, 20.902], [9.441, 0.59, 15.342], [4.123, 1.084, 21.177], [1.109, 5.069, 17.461], [1.168, 3.236, 18.303], [3.376, 2.232, 14.193], [0.27, 0.983, 19.109], [0.632, 7.701, 22.648], [5.796, 8.817, 18.334], [2.375, 5.214, 20.892], [9.374, 8.999, 22.282], [3.978, 0.34, 19.066], [7.724, 1.368, 14.625], [0.624, 10.141, 22.707], [4.57, 6.222, 16.975], [3.854, 2.974, 16.059], [3.935, 2.736, 18.193], [2.371, 10.466, 20.888], [0.622, 1.082, 21.181], [2.372, 3.746, 22.284], [5.723, 4.597, 17.537], [5.876, 7.745, 20.692], [9.263, 0.083, 19.131], [2.443, 9.769, 15.885], [0.376, 9.596, 15.856], [1.143, 6.812, 15.929], [3.079, 4.835, 16.738], [10.119, 1.792, 12.988], [9.726, 3.643, 15.195], [8.995, 7.109, 16.869], [9.047, 1.31, 10.516], [6.374, 10.328, 14.425], [3.843, 0.515, 12.08], [4.046, 4.94, 13.723], [10.082, 0.218, 13.137], [5.974, 7.462, 19.18], [9.211, 9.286, 18.269], [4.996, 4.286, 14.785], [10.042, 2.393, 14.343]]}, "structure_after_r2SCAN": {"cell_angstrom": [10.5, 10.5, 28.0], "elements": "O O O O O O Si O O O O Si O Si O O O O O O Si Si O O O Si O O Si Si O O Si O O O Si Si O O O Si O Si O Si O O O O O Si Si Si O O Si Si O Si O Si O Si O O O Si O O O Si O O O Hf O O O Hf Hf Hf O O O Hf Hf O O O O O O O O O O O Hf O O Hf O Hf O Hf O O Hf Hf O O Hf O O Hf Hf Hf O O O O O Hf Hf Hf O O O O O O Hf O O O Hf Hf O O Hf Hf O O Be Sc O O O Be Be O Be Sc O Be O Be O O O", "tags": "10001101011011010100010001101011110100110100101110011000110110110010001012112222121121221212222111111221211221212112211222212111121221121112221211111111111111111", "positions_angstrom": [[9.038, 7.274, 12.35], [0.661, 9.747, 8.262], [6.392, 0.08, 5.997], [7.056, 6.276, 7.887], [5.964, 1.248, 13.059], [6.582, 4.631, 9.973], [3.548, 4.322, 8.509], [2.24, 3.199, 11.434], [1.014, 5.761, 5.639], [1.342, 9.815, 10.91], [4.405, 9.942, 14.556], [2.032, 4.522, 5.938], [6.644, 6.229, 12.16], [7.253, 9.671, 9.919], [0.21, 8.219, 6.144], [8.592, 2.272, 9.544], [8.786, 9.761, 6.987], [3.634, 4.99, 9.959], [6.623, 9.384, 8.411], [3.448, 2.837, 9.156], [7.683, 5.137, 8.818], [3.582, 0.427, 13.533], [4.848, 4.446, 7.539], [6.923, 8.059, 6.062], [3.56, 4.6, 5.286], [10.393, 5.699, 9.519], [4.721, 4.541, 12.102], [0.083, 6.417, 8.05], [1.485, 0.005, 9.459], [8.781, 2.547, 8.011], [8.705, 10.307, 10.212], [0.408, 5.625, 13.274], [1.032, 9.594, 12.483], [2.123, 10.158, 13.583], [0.452, 0.403, 5.884], [10.177, 2.134, 11.538], [10.4, 6.648, 6.44], [6.131, 1.59, 6.564], [0.441, 4.158, 9.746], [6.915, 8.674, 13.144], [1.228, 3.154, 5.489], [1.463, 5.376, 14.492], [7.602, 1.926, 7.124], [0.953, 1.858, 6.45], [0.554, 6.548, 10.727], [5.069, 4.354, 5.933], [8.812, 5.754, 9.811], [7.222, 8.2, 10.588], [4.877, 2.46, 10.966], [2.431, 1.623, 7.059], [10.278, 2.245, 7.504], [0.846, 2.839, 10.604], [5.311, 1.044, 11.589], [3.51, 1.493, 8.252], [5.62, 2.829, 5.612], [5.017, 1.381, 7.718], [7.468, 7.625, 12.076], [6.396, 4.749, 11.607], [8.871, 6.285, 5.954], [3.759, 3.658, 10.99], [1.055, 1.568, 9.608], [7.275, 6.494, 6.295], [7.204, 3.684, 12.495], [10.573, 6.837, 12.253], [2.263, 4.556, 7.55], [8.531, 4.134, 7.879], [6.167, 0.201, 10.56], [10.399, 9.663, 6.816], [6.222, 5.468, 5.54], [3.064, 0.186, 9.061], [1.022, 8.03, 12.789], [7.186, 9.444, 6.876], [9.73, 1.256, 16.669], [4.47, 9.509, 22.445], [9.976, 4.094, 17.538], [7.838, 7.935, 17.036], [9.706, 1.862, 20.444], [7.966, 7.069, 22.4], [7.972, 9.511, 22.448], [6.217, 3.11, 22.028], [6.329, 2.106, 18.121], [7.969, 0.451, 20.923], [7.997, 3.128, 18.434], [6.036, 1.682, 16.04], [4.468, 1.816, 22.395], [7.01, 2.756, 14.249], [4.472, 5.696, 20.922], [9.719, 9.832, 20.634], [0.843, 4.066, 15.284], [4.467, 4.259, 22.453], [1.18, 6.106, 18.493], [2.712, 1.856, 20.443], [0.972, 4.256, 22.458], [9.714, 7.11, 20.442], [6.221, 9.833, 20.631], [7.659, 6.059, 18.716], [2.959, 5.224, 13.958], [2.241, 8.916, 17.712], [2.61, 0.864, 18.274], [8.5, 3.678, 15.279], [2.828, 0.749, 16.332], [6.222, 8.361, 22.02], [6.215, 1.859, 20.44], [0.479, 7.619, 17.216], [7.967, 4.261, 22.457], [9.858, 2.189, 18.353], [8.269, 0.529, 18.826], [0.962, 1.814, 22.398], [9.716, 3.111, 22.032], [4.043, 8.208, 18.377], [6.221, 4.58, 20.638], [7.987, 9.364, 15.688], [7.969, 5.699, 20.928], [4.746, 6.168, 18.637], [4.047, 7.573, 16.473], [2.723, 8.358, 22.021], [0.973, 5.693, 20.925], [8.104, 4.807, 17.119], [6.777, 6.283, 16.175], [2.728, 7.105, 20.436], [7.962, 1.818, 22.401], [4.476, 7.067, 22.393], [9.72, 4.584, 20.646], [9.663, 0.096, 15.146], [4.469, 0.447, 20.92], [1.411, 4.519, 17.295], [1.477, 2.687, 18.131], [3.503, 1.939, 14.073], [0.604, 0.371, 18.849], [0.978, 7.064, 22.392], [6.156, 8.218, 18.106], [2.721, 4.578, 20.635], [9.72, 8.362, 22.026], [4.312, -0.273, 18.804], [8.024, 1.001, 14.281], [0.97, 9.505, 22.451], [4.926, 5.621, 16.612], [4.124, 2.475, 15.935], [4.285, 2.164, 18.017], [2.717, 9.83, 20.632], [0.968, 0.446, 20.925], [2.718, 3.11, 22.028], [6.051, 4.011, 17.301], [6.222, 7.108, 20.436], [9.581, -0.484, 18.886], [2.661, 9.259, 15.674], [0.594, 9.119, 15.681], [1.46, 6.401, 15.788], [3.345, 4.281, 16.592], [10.226, 1.432, 12.894], [10.031, 3.2, 15.02], [9.32, 6.571, 16.636], [9.103, 1.245, 10.456], [6.53, 10.096, 14.358], [3.937, 0.257, 11.963], [4.262, 4.562, 13.639], [10.183, -0.15, 12.949], [6.303, 6.834, 18.919], [9.481, 8.721, 18.051], [5.233, 3.982, 14.724], [10.403, 1.923, 14.273]]}, "run_times": ["melt and quench of 2 cells with the learned potential PET-MAD, 64 runs (161 atoms): 1,920 to 4,810 s each on 4 vCPUs (AMD EPYC, Intel Xeon).", "r²SCAN relaxation, 128 runs (161 atoms): 111 to 1,269 s each on 16 vCPUs (AMD EPYC, Intel Xeon).", "HSE06 single point, 4 runs (161 atoms): 605 to 812 s each on 16 vCPUs (AMD EPYC, Intel Xeon)."]}